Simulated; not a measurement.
{"reaction": "[Co(H₂O)₆]²⁺ + C₂H₂N₃⁻ ⇌ [Co(C₂H₂N₃)(H₂O)₅]⁺ + H₂O", "what": "Binding of C₂H₂N₃⁻, to give Co(II) with 1 × 1,2,3-triazole, at a net charge of +1", "ligand": {"name": "1,2,3-triazole", "as_a_neutral_molecule": "C₂H₃N₃", "SMILES_without_its_movable_protons,_and_with_its_donors_numbered": "c1c[n-:1][n:2][n:3]1"}, "about": "An equilibrium in water at 25 °C and infinite dilution, of the sort that decides what wet etches, cleans and polishes dissolve and keep in solution. A complex here has one central atom, and is given in its lowest form found, with whatever number of bound waters that has. Ions and ligands are crossed to fill series, so many of these species would really precipitate, polymerise or react further, or form too slowly to be seen, and none of that is considered.", "series": ["Binding of C₂H₂N₃⁻, to give M(II) with 1 × 1,2,3-triazole, at a net charge of +1", "Binding of L, with a charge of −1, to give Co(II) with 1 × L, at a net charge of +1", "Binding of C₂H₂N₃⁻, to give Co(II) with n × 1,2,3-triazole, at a net charge of +2 − n"], "method": {"solvent": "There are two models of the water, both inside a continuum. The fuller one gives each solute 12 explicit outer waters, beyond any that are bound to its centre. The other has no outer waters. The continuum has no hydrogen bonds, and hydrates small or highly charged ions too weakly, so without outer waters a reaction that neutralises charge is often too favourable by many powers of ten.", "structures": "The learned potential OrbMol-v2, with a cheap continuum and corrections from DFT, searched the number of bound waters, the donors, the protons' places, the shape and the conformation. The lowest forms were then relaxed in B3LYP-D4 by PySCF, in C-PCM water with SMD's radii, with def2-SVP on H to F, def2-TZVP on heavier atoms (less the main groups' f functions), and diffuse functions on N, chalcogens and halogens. They were ranked by their free energy in ωB97M-V, the main method, less 8 kJ/mol for each bound water, which is our estimate of its gain from outer waters. The lowest was given outer waters, as were any close second and any likely form with one or two more bound waters, which may last only among outer ones. The lowest of those was then taken, by that method and the potential's vibrations, or by DFT's own where those were in doubt. It's used in every method. The model with no outer waters uses the form from which that cluster was begun, which needn't be its own lowest. Except under its clusters, a species is described below as it is with no outer waters.", "outer_waters": "The learned potential searched about 250 arrangements of the outer waters on that form, and B3LYP-D4 relaxed the whole of the likeliest cluster in which the solute keeps its protons and ligands. Its vibrations are from one-sided differences of DFT's forces, less the potential's estimate of their anharmonic error. A solute X has the chemical potential of X(H₂O)₁₂, less that of (H₂O)₁₂ at a twelfth of the liquid's concentration. One minimum so stands for the liquid's many arrangements. Bound waters may come off as it relaxes, which leaves more than 12 outer ones, and those further ones are subtracted at water's own chemical potential. The solute's conformation isn't searched again among the waters, so it may keep an inner hydrogen bond that they would really open. A free ligand, or an ion with only water's ligands, usually has the mean of two or three independent searches. Any CCSD(T) value with outer waters is ωB97M-V's, plus what CCSD(T) changes in the reaction without them, in which each proton is for this counted as H₃O⁺ less H₂O. There is none if a species has another form among the waters.", "free_energies": "All methods share the terms for nuclear motion: a rigid rotor with B3LYP-D4's unscaled harmonic vibrations, from differences of its forces, with Grimme's free-rotor entropy for modes under about 100 cm⁻¹. Small imaginary wavenumbers, which waters' nearly free turns often give, count as real. The terms include the spin's multiplicity and the symmetry number, which for a complex and its clusters is that of its donors on the nearest ideal polyhedron, halved if it's chiral and its ligand isn't. A linear complex has the whole molecule's, if that is larger. Other forms, conformers and orbital degeneracy aren't counted. Solutes are at 1 mol/L, and water is the pure liquid.", "energies": "Final energies are single points by PySCF, in the def2-TZVPD basis with density fitting, in SMD's continuum of water at 25 °C, with SMD18's radii for Br and I and at least 2 Å for each metal. Elements past Kr have def2's scalar-relativistic core potentials, and there is no other relativity, no spin–orbit coupling and no counterpoise correction. The second continuum is C-PCM, with 1.2 times the van der Waals radii (1.32 Å for H, and at least 2.4 Å for metals) and no surface tensions. The values in a vacuum are on the same structures. There most ions with two or more negative charges don't bind their last electrons, which only the basis holds in. Open shells are unrestricted. Several fillings of the centre's open shell were tried where its levels lie close.", "water": "With outer waters, a water molecule's chemical potential is the step from (H₂O)₁₂ to (H₂O)₁₃, by the means of about 16 searches of each. Without them, it's that of one molecule in the continuum, at 55.34 mol/L.", "properties": "Charges, spins and Wiberg's bond orders are of ωB97M-V's orbitals in SMD, in intrinsic atomic orbitals that are built on the free atoms' Hartree–Fock orbitals. The frontier levels are that calculation's too, where the lowest empty one is often a diffuse state, and the dipole is about the centre of mass.", "tests": "Of 464 species that were searched again with twice the starts, 13 came out over 14 kJ/mol lower with outer waters, which is 2.5 powers of ten in a constant, and 13 as much higher. The largest fall was 25 kJ/mol. Of 925 searches of outer waters on ions that had several, 1 ended over 25 kJ/mol above their middle one, or the lower of two. Such a stray is left out, but wouldn't be noticed in a complex with a ligand, which nearly always has only one. In 189 reactions with no outer waters, ωB97M-V/def2-QZVPPD was 2.9 kJ/mol from the main method on average (4.2% of their free energies' mean size). In 189 reactions with no outer waters, ωB97M-V by Psi4 was 0.9 kJ/mol from the main method on average (1.3% of their free energies' mean size).", "runs": "The runs below include those on rival forms, whose warnings needn't apply to the forms that are used."}, "results": [{"model": "with 12 outer waters", "equation": "[Co(H₂O)₆]²⁺ + C₂H₂N₃⁻ ⇌ [Co(C₂H₂N₃)(H₂O)₅]⁺ + H₂O", "known_error": "Against 553 binding constants that were measured, or follow from measured constants, ωB97M-V's values with 12 outer waters were 2.5 powers of ten off on average (50% of their mean size), with a mean error of +1.8. The other methods' average misses were: PBE0-D3(BJ) 3.3, r²SCAN-D4 2.9, CCSD(T) 2.5 (on 131). Between like-charged cases that differ only in the ion or the ligand, the 2741 changes were off by 67% of their measured mean size, and 92% of the 1754 of a power of ten or more had the right sign. Within one oxidation state, the 2708 changes were off by 67% of their measured mean size, and 92% of the 1736 of a power of ten or more had the right sign. The check of ωB97M-V, whose marks were 2 powers of ten, 50% and 85%, was missed. For the 270 with a ligand that we class, like this one, as binding by one donor, the mean error was +0.3, with a standard deviation of 1.9. For the 137 with this case's charges, the mean error was +1.3, with a standard deviation of 2.0. For the 52 with this ion, the mean error was +2.8, with a standard deviation of 2.4. Too few have this ligand to give an error for those.", "scatter": "Independent searches of one solute's outer waters scatter by about 6 kJ/mol, which here is a standard deviation of about 1.3 in the value.", "log₁₀ K of binding": {"ωB97M-V": 6.3, "PBE0-D3(BJ)": 6.9, "r²SCAN-D4": 6.6}, "agreement": "The 3 methods agree in sign, and span 0.6, or 10% of ωB97M-V's value. They share the structures and the model of the water, whose errors aren't in that spread."}, {"model": "with no outer waters", "equation": "[Co(H₂O)₆]²⁺ + C₂H₂N₃⁻ ⇌ [Co(C₂H₂N₃)(H₂O)₅]⁺ + H₂O", "known_error": "Against 553 binding constants that were measured, or follow from measured constants, ωB97M-V's values with no outer waters were 9.3 powers of ten off on average (185% of their mean size), with a mean error of +9.3. The other methods' average misses were: PBE0-D3(BJ) 10.0, r²SCAN-D4 10.1, LC-ωPBE-D3(BJ) 10.4, CCSD(T) 9.1 (on 188). Between like-charged cases that differ only in the ion or the ligand, the 2741 changes were off by 121% of their measured mean size, and 93% of the 1754 of a power of ten or more had the right sign. Within one oxidation state, the 2708 changes were off by 120% of their measured mean size, and 93% of the 1736 of a power of ten or more had the right sign. The check of ωB97M-V, whose marks were 2 powers of ten, 50% and 85%, was missed. For the 270 with a ligand that we class, like this one, as binding by one donor, the mean error was +6.9, with a standard deviation of 5.1. For the 137 with this case's charges, the mean error was +7.7, with a standard deviation of 4.2. For the 52 with this ion, the mean error was +7.8, with a standard deviation of 5.1. Too few have this ligand to give an error for those.", "log₁₀ K of binding": {"ωB97M-V": 8.9, "PBE0-D3(BJ)": 10.1, "r²SCAN-D4": 10.2, "LC-ωPBE-D3(BJ)": 10.3}, "agreement": "The 4 methods agree in sign, and span 1.4, or 16% of ωB97M-V's value. They share the structures and the model of the water, whose errors aren't in that spread.", "in_another_continuum": {"ωB97M-V in C-PCM": 11.4}}], "free_energy's_parts_kJ_per_mol": {"ωB97M-V energy in a vacuum": -911.8, "ωB97M-V SMD solvation": 837.0, "B3LYP-D4 nuclear motion, with spin and symmetry": 24.2, "total with no outer waters": -50.6, "ωB97M-V change to the model with outer waters": 14.9, "total with 12 outer waters": -35.7}, "species": [{"species": "[Co(H₂O)₆]²⁺", "spin": "quartet", "spins_tried": ["quartet"], "ωB97M-V_⟨S²⟩": 3.754, "coordination_number": 6, "shape": "octahedral", "bonds_to_the_centre": [{"donor": "H₂O", "B3LYP-D4_lengths_Å": [2.112, 2.113, 2.113, 2.126, 2.126, 2.126], "ωB97M-V_bond_orders": [0.16, 0.16, 0.16, 0.16, 0.16, 0.16]}], "ωB97M-V_charges_e": {"Co": 1.44, "H₂O, on average": 0.09}, "ωB97M-V_spin_on_the_centre": 2.8, "most_positive_proton": {"on": "O", "ωB97M-V_charge_e": 0.436, "B3LYP-D4_bond_length_Å": 0.971}, "ωB97M-V_levels_eV": {"highest filled": -10.672, "lowest empty": 0.311}, "ωB97M-V_dipole_D": 8.37, "ωB97M-V_SMD_solvation_energy_kJ_per_mol": -928.8, "B3LYP-D4_zero_point_energy_kJ_per_mol": 384.8, "B3LYP-D4_symmetric_stretch_of_the_bonds_to_the_centre_cm⁻¹": 346, "symmetry_number": 24, "searched": {"relaxations by the learned potential": 396, "constitutions ranked by DFT": 13, "forms that DFT began to relax": 12}, "other_forms": [{"form": "[Co(H₂O)₅]²⁺", "spin": "quartet", "shape": "trigonal bipyramidal", "donors": {"H₂O": 5}, "free_energy_above_it_with_no_outer_waters_kJ_per_mol": {"ωB97M-V": 27.5, "PBE0-D3(BJ)": 23.6, "r²SCAN-D4": 29.8, "LC-ωPBE-D3(BJ)": 21.7}}], "its_clusters_with_outer_waters": [{"hydrogen_bonds_given_to_the_outer_waters": 12, "hydrogen_bonds_taken_from_them": 6, "ωB97M-V_charge_on_them_e": 0.52, "B3LYP-D4_bonds_to_the_centre_Å": {"H₂O": [2.138, 2.142, 2.143, 2.153, 2.156, 2.156]}, "ωB97M-V_chemical_potential_less_that_with_no_outer_waters_kJ_per_mol": -12.3}, {"hydrogen_bonds_given_to_the_outer_waters": 12, "hydrogen_bonds_taken_from_them": 3, "ωB97M-V_charge_on_them_e": 0.63, "B3LYP-D4_bonds_to_the_centre_Å": {"H₂O": [2.072, 2.134, 2.137, 2.148, 2.15, 2.172]}, "ωB97M-V_chemical_potential_less_that_with_no_outer_waters_kJ_per_mol": -23.4}, {"hydrogen_bonds_given_to_the_outer_waters": 12, "hydrogen_bonds_taken_from_them": 4, "ωB97M-V_charge_on_them_e": 0.59, "B3LYP-D4_bonds_to_the_centre_Å": {"H₂O": [2.073, 2.13, 2.151, 2.156, 2.162, 2.167]}, "ωB97M-V_chemical_potential_less_that_with_no_outer_waters_kJ_per_mol": -14.9}]}, {"species": "C₂H₂N₃⁻", "spin": "singlet", "ωB97M-V_most_negative_donor's_charge_e": -0.39, "ωB97M-V_levels_eV": {"highest filled": -8.649, "lowest empty": 1.586}, "ωB97M-V_dipole_D": 5.22, "ωB97M-V_SMD_solvation_energy_kJ_per_mol": -267.9, "B3LYP-D4_zero_point_energy_kJ_per_mol": 119.5, "symmetry_number": 2, "searched": {"relaxations by the learned potential": 132, "constitutions ranked by DFT": 1, "forms that DFT began to relax": 2}, "its_clusters_with_outer_waters": [{"hydrogen_bonds_given_to_the_outer_waters": 0, "hydrogen_bonds_taken_from_them": 5, "ωB97M-V_charge_on_them_e": -0.35, "ωB97M-V_chemical_potential_less_that_with_no_outer_waters_kJ_per_mol": -11.2}, {"hydrogen_bonds_given_to_the_outer_waters": 0, "hydrogen_bonds_taken_from_them": 5, "ωB97M-V_charge_on_them_e": -0.39, "ωB97M-V_chemical_potential_less_that_with_no_outer_waters_kJ_per_mol": -6.7}, {"hydrogen_bonds_given_to_the_outer_waters": 0, "hydrogen_bonds_taken_from_them": 4, "ωB97M-V_charge_on_them_e": -0.36, "ωB97M-V_chemical_potential_less_that_with_no_outer_waters_kJ_per_mol": -7.9}]}, {"species": "[Co(C₂H₂N₃)(H₂O)₅]⁺", "spin": "quartet", "spins_tried": ["quartet"], "ωB97M-V_⟨S²⟩": 3.755, "coordination_number": 6, "shape": "octahedral", "opposite_each_other": ["H₂O and H₂O", "H₂O and H₂O", "H₂O and ring N (like atom 2) of C₂H₂N₃"], "bonds_to_the_centre": [{"donor": "ring N (like atom 2) of C₂H₂N₃", "B3LYP-D4_lengths_Å": [2.049], "ωB97M-V_bond_orders": [0.25]}, {"donor": "H₂O", "B3LYP-D4_lengths_Å": [2.126, 2.137, 2.152, 2.162, 2.164], "ωB97M-V_bond_orders": [0.15, 0.15, 0.15, 0.15, 0.15]}], "ωB97M-V_charges_e": {"Co": 1.41, "C₂H₂N₃": -0.74, "H₂O, on average": 0.07}, "ωB97M-V_spin_on_the_centre": 2.79, "most_positive_proton": {"on": "O", "ωB97M-V_charge_e": 0.435, "B3LYP-D4_bond_length_Å": 0.971}, "ωB97M-V_levels_eV": {"highest filled": -9.29, "lowest empty": 0.512}, "ωB97M-V_dipole_D": 10.74, "ωB97M-V_SMD_solvation_energy_kJ_per_mol": -328.9, "B3LYP-D4_zero_point_energy_kJ_per_mol": 451.0, "symmetry_number": 4, "searched": {"relaxations by the learned potential": 176, "constitutions ranked by DFT": 22, "forms that DFT began to relax": 9}, "other_forms": [{"form": "[Co(C₂H₂N₃)(H₂O)₄]⁺", "spin": "quartet", "shape": "trigonal bipyramidal", "donors": {"ring N (like atom 2) of C₂H₂N₃": 1, "H₂O": 4}, "free_energy_above_it_with_no_outer_waters_kJ_per_mol": {"ωB97M-V": 13.8, "PBE0-D3(BJ)": 8.7, "r²SCAN-D4": 12.7, "LC-ωPBE-D3(BJ)": 7.5}}], "B3LYP-D4_harmonic_wavenumbers_cm⁻¹": "44 64 74 78 105 111 121 130 134 142 153 155 165 172 217 232 243 293 302 306 331 337 344 384 400 400 509 526 536 558 571 665 738 792 810 816 893 978 995 1097 1134 1242 1265 1279 1464 1464 1580 1582 1582 1586 1586 3250 3266 3417 3443 3750 3751 3752 3800 3800 3825 3827 3827", "B3LYP-D4_atoms_Å": "Co 0.000 0.000 0.000; C 2.109 -3.423 -0.941; C 1.412 -3.886 0.180; N 0.642 -2.873 0.621; N 0.864 -1.848 -0.193; N 1.743 -2.143 -1.145; H 2.827 -3.929 -1.584; H 1.428 -4.857 0.670; O -0.813 1.959 0.136; O 1.104 0.503 -1.789; O 1.633 0.716 1.204; O -0.883 -0.868 1.774; O -1.769 -0.490 -1.095; H -2.328 -1.173 -0.692; H 2.244 0.019 1.494; H -0.547 -1.795 1.698; H -0.249 2.619 0.571; H 1.550 -0.361 -1.958; H 0.582 0.696 -2.584; H -1.851 -0.935 1.770; H 2.193 1.384 0.775; H -1.677 2.030 0.574; H -2.366 0.248 -1.300", "its_clusters_with_outer_waters": [{"hydrogen_bonds_given_to_the_outer_waters": 9, "hydrogen_bonds_taken_from_them": 6, "ωB97M-V_charge_on_them_e": 0.25, "B3LYP-D4_bonds_to_the_centre_Å": {"ring N (like atom 2) of C₂H₂N₃": [2.103], "H₂O": [2.13, 2.13, 2.141, 2.178, 2.181]}, "ωB97M-V_chemical_potential_less_that_with_no_outer_waters_kJ_per_mol": -19.7}], "the_first_cluster's_B3LYP-D4_atoms_Å": "Co 0.000 0.000 0.000; C 2.632 -3.038 -1.034; C 1.940 -3.761 -0.063; N 0.968 -2.958 0.414; N 1.059 -1.802 -0.234; N 2.057 -1.821 -1.112; H 3.479 -3.317 -1.657; H 2.083 -4.775 0.305; O -0.926 1.918 -0.036; O 1.224 0.715 -1.654; O 1.520 0.585 1.451; O -1.132 -0.534 1.724; O -1.549 -0.687 -1.309; H -2.235 -1.294 -0.918; H 1.561 -0.177 2.083; H -1.401 -1.478 1.805; H -0.321 2.697 0.103; H 1.781 -0.094 -1.770; H 0.750 0.839 -2.514; H -1.924 0.033 1.837; H 2.424 0.613 1.039; H -1.636 1.972 0.649; H -2.018 0.062 -1.746; O -2.272 1.696 -2.476; H -1.795 1.993 -1.670; H -1.562 1.539 -3.134; O 1.065 2.850 2.888; H 1.818 3.031 3.471; H 1.273 1.995 2.431; O 1.644 -1.670 3.014; H 0.939 -1.674 3.680; H 1.328 -2.277 2.317; O -0.230 -1.857 -3.448; H -0.726 -1.542 -2.655; H 0.658 -2.046 -3.102; O 3.948 0.561 0.238; H 3.761 -0.164 -0.382; H 3.793 1.380 -0.283; O -3.308 -2.400 -0.216; H -3.578 -3.095 -0.835; H -2.727 -2.848 0.445; O -1.473 -3.239 1.615; H -0.548 -3.271 1.235; H -1.494 -3.847 2.368; O -2.762 1.658 1.953; H -3.697 1.908 1.912; H -2.378 2.108 2.752; O -0.103 0.825 -4.033; H -0.135 -0.163 -4.055; H 0.356 1.105 -4.839; O -1.443 2.826 4.001; H -0.514 2.822 3.659; H -1.423 2.271 4.795; O 0.773 3.977 0.365; H 0.963 3.752 1.302; H 1.568 3.676 -0.131; O 2.867 2.787 -1.067; H 3.239 3.220 -1.851; H 2.253 2.088 -1.408"}], "run_times": ["a search by a learned potential (OrbMol-v2, with a cheap continuum), with single points by B3LYP-D4 in C-PCM water in PySCF, 4 runs (3 to 22 atoms): 18 to 286 s each on 8 vCPUs (AMD EPYC).", "relaxation of the likeliest forms by B3LYP-D4 in C-PCM water, in PySCF, 3 runs (22 to 23 atoms): 819 to 1,759 s each on 8 vCPUs (AMD EPYC, Intel Xeon).", "a search by a learned potential (OrbMol-v2, with a cheap continuum), with single points and forces by B3LYP-D4 in C-PCM water in PySCF, 2 runs (22 to 23 atoms): 264 to 932 s each on 8 vCPUs (AMD EPYC, Intel Xeon).", "relaxation of the likeliest forms by B3LYP-D4 in C-PCM water, in PySCF, 2 runs (3 to 7 atoms): 17 to 43 s each on 4 vCPUs (AMD EPYC).", "vibrations by B3LYP-D4 in C-PCM water, in PySCF, 2 runs (3 to 7 atoms): 5 to 39 s each on 4 vCPUs (AMD EPYC, Intel Xeon).", "def2-TZVPD single points in PySCF, in four functionals in SMD water, and in ωB97M-V also in C-PCM and a vacuum, 10 runs (3 to 23 atoms): 11 to 1,354 s each on 4 vCPUs (AMD EPYC, Intel Xeon).", "vibrations by B3LYP-D4 in C-PCM water, in PySCF, 4 runs (16 to 23 atoms): 251 to 986 s each on 16 vCPUs (AMD EPYC, Intel Xeon).", "a search of outer waters by a learned potential (OrbMol-v2, with a cheap continuum), 7 runs (43 to 59 atoms): 465 to 971 s each on 32 vCPUs (AMD EPYC, Intel Xeon).", "relaxation with outer waters by B3LYP-D4 in C-PCM water, in PySCF, 6 runs (43 to 55 atoms): 461 to 1,806 s each on 16 vCPUs (AMD EPYC, Intel Xeon).", "vibrations with outer waters by B3LYP-D4 in C-PCM water, in PySCF, 16 runs (43 to 59 atoms): 1,232 to 2,427 s each on 32 vCPUs (AMD EPYC, Intel Xeon).", "def2-TZVPD single points in PySCF, in three functionals in SMD water, 6 runs (43 to 55 atoms): 519 to 1,709 s each on 16 vCPUs (AMD EPYC, Intel Xeon).", "relaxation with outer waters by B3LYP-D4 in C-PCM water, in PySCF (59 atoms): 1,149 s on 32 vCPUs (AMD EPYC).", "def2-TZVPD single points in PySCF, in three functionals in SMD water (59 atoms): 1,686 s on 32 vCPUs (AMD EPYC)."]}